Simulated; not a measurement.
{"formula": "C8H16O5Sn", "space_group": "C2/c", "property": "band gap", "method": {"name": "HSE06, without phonons or spin–orbit coupling, but for the values that name the coupling", "program": "dft"}, "notes": ["HSE06's band edges were sought on its k-mesh, at points where the ground state's bands lie at or near their edges, and where its own levels pointed to a narrower gap. So a place that symmetry doesn't fix is usually taken from those bands, and is only rough.", "The change that spin–orbit coupling makes to the gap is from HSE06 made self-consistent with it.", "Coordinates of k are in the reciprocal axes of the conventional cell."], "values": {"band_gap_eV": 4.76, "gap_type": "indirect", "valence_top_at": "near k = (0, 0.44, 0)", "conduction_bottom_at": "Γ", "least_direct_gap_eV": 4.82, "least_direct_gap_at": "near k = (0, 0.44, 0)", "band_gap_with_spin_orbit_eV": 4.76, "least_direct_gap_with_spin_orbit_eV": 4.82}, "structure": {"cell": {"a": 16.526, "b": 6.35, "c": 11.549, "beta": 117.95}, "sites": [["Sn", "4e", 0, 0.1397, 0.25], ["H", "8f", 0.0036, 0.416, 0.8198], ["H", "8f", 0.1654, 0.1173, 0.4524], ["H", "8f", 0.1596, 0.2053, 0.8176], ["H", "8f", 0.1693, 0.2784, 0.331], ["H", "8f", 0.1734, 0.0411, 0.7067], ["H", "8f", 0.1771, 0.3041, 0.1316], ["H", "8f", 0.1741, 0.4199, 0.6166], ["H", "8f", 0.1883, 0.4228, 0.0017], ["C", "8f", 0.0029, 0.1175, 0.9844], ["C", "8f", 0.1463, 0.1256, 0.3481], ["C", "8f", 0.1894, 0.0553, 0.81], ["C", "8f", 0.2069, 0.4375, 0.1055], ["O", "4e", 0, 0.4908, 0.25], ["O", "8f", 0.0015, 0.2516, 0.0626], ["O", "8f", 0.0086, 0.1563, 0.8818]], "relaxed_in": "r²SCAN+rVV10", "starting_structure": "a measured one from the Crystallography Open Database"}, "ground_state": {"method": "r²SCAN+rVV10", "program": "dft", "energy_above_hull_meV_per_atom": 119, "band_gap_eV": 3.57, "band_gap_with_spin_orbit_eV": 3.57, "magnetic_order": "none"}, "notes_on_the_results": {"on_the_method": {"known_error": "In our tests on crystals other than halides to which it gave 4 to 6 eV, HSE06 missed 14 measured band gaps by 0.4 eV on average, nearly always too narrow, and 28 edges of absorption by as much, either way."}}, "run_times": {"this_property": ["HSE06 single point with band energies, 2 runs (60 atoms, 12 k-points): 23 s (bands at 1 k-point) and 99 s (bands at 5 k-points) on 16 vCPUs (AMD EPYC).", "HSE06+SOC single point with band energies (60 atoms, 12 k-points, bands at 1 k-point): 7.6 min on 8 vCPUs (AMD EPYC).", "Together these used 93 vCPU-minutes."]}}